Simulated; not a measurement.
{"formula": "BaLaAgO3", "space_group": "P2_1/m", "property": "Seebeck coefficient against doping and temperature", "of": {"carriers": "electrons"}, "method": {"name": "Boltzmann equation at a constant relaxation time, on HSE06's bands with spin–orbit coupling, as our own script fitted them to its levels and r²SCAN's", "program": "The DFT code and BoltzTraP2 26.3.1", "known_error": "In our only tests with gaps over 1 eV in r²SCAN, on three oxides and TiCoSb, whose gaps reach 2.2 eV, it fell short of all 14 measured coefficients, typically by a third. Our checks add no k-points between the lines that a note describes, so a value can occasionally be off by several times what they show, above all where many bands cross near an edge, as in a supercell."}, "notes": ["Each mass is that of one parabolic band with as many electrons and the same conductivity or Seebeck coefficient.", "The values without an axis are for grains of all orientations side by side. In so low a symmetry the axes are the conductivity's principal ones, which are found anew at each doping and temperature.", "While one sign of carrier conducts, the coefficient depends on how the relaxation time changes with energy, and not on its length. The second set of values has scattering in proportion to the density of states, which in doped crystals missed measurements by more, nearly always falling short, and sometimes had the wrong sign.", "Doping only moves the Fermi level in the static crystal's bands, which is crude at 10²¹ per cm³. Phonon drag and polarons are left out, and whether the crystal can be so doped or so heated isn't calculated.", "The remaining notes are on the crystal's structure and ground state.", "r²SCAN puts Cu's and Ag's filled d levels too high, so such a compound's gap is typically 0.8 to 1.5 eV too narrow, and can close."], "values": {"net_doping_per_cm3": [1e+18, 1e+19, 1e+20, 1e+21], "seebeck_coefficient_microvolt_per_K": {"300 K": [-524, -329, -160, -66], "600 K": [-649, -451, -263, -115], "900 K": [-717, -519, -325, -150]}, "seebeck_coefficient_with_scattering_by_density_of_states_microvolt_per_K": {"300 K": [-455, -260, -94, -12], "600 K": [-557, -360, -173, -37], "900 K": [-623, -425, -232, -71]}, "seebeck_coefficient_by_axis_microvolt_per_K": {"best conducting": {"300 K": [-515, -319, -164, -67], "600 K": [-653, -456, -267, -115], "900 K": [-718, -520, -325, -148]}, "second": {"300 K": [-530, -335, -148, -65], "600 K": [-635, -438, -252, -115], "900 K": [-712, -514, -321, -152]}, "third": {"300 K": [-531, -337, -176, -65], "600 K": [-666, -468, -277, -118], "900 K": [-724, -526, -331, -153]}}, "conductivity_over_relaxation_time_1e18_per_ohm_m_s": {"300 K": [0.024, 0.24, 2.3, 19], "600 K": [0.021, 0.21, 2.0, 17], "900 K": [0.017, 0.17, 1.7, 14]}, "conductivity_over_relaxation_time_by_axis_1e18_per_ohm_m_s": {"best conducting": {"300 K": [0.031, 0.31, 2.9, 25], "600 K": [0.027, 0.27, 2.6, 22], "900 K": [0.023, 0.23, 2.2, 19]}, "second": {"300 K": [0.03, 0.3, 2.8, 20], "600 K": [0.024, 0.24, 2.3, 18], "900 K": [0.019, 0.19, 1.9, 16]}, "third": {"300 K": [0.012, 0.12, 1.1, 11], "600 K": [0.012, 0.12, 1.2, 10], "900 K": [0.011, 0.11, 1.0, 8.8]}}, "fermi_level_above_the_conduction_band_bottom_eV": {"300 K": [-0.09, -0.03, 0.05, 0.2], "600 K": [-0.25, -0.13, 0.0, 0.18], "900 K": [-0.44, -0.26, -0.08, 0.14]}, "conductivity_mass_in_electron_masses": {"300 K": [1.2, 1.2, 1.2, 1.5], "600 K": [1.3, 1.4, 1.4, 1.7], "900 K": [1.6, 1.6, 1.7, 1.9]}, "seebeck_mass_in_electron_masses": {"300 K": [1.3, 1.3, 1.4, 2.2], "600 K": [1.7, 1.7, 1.8, 2.1], "900 K": [1.9, 1.9, 1.9, 2.0]}, "highest_power_factor_over_relaxation_time_1e10_W_per_m_K2_s": {"300 K": 8.2, "600 K": 23, "900 K": 33}, "doping_at_that_power_factor_per_cm3": {"300 K": 9e+20, "600 K": 8e+20, "900 K": 9e+20}, "seebeck_coefficient_at_that_power_factor_microvolt_per_K": {"300 K": -70, "600 K": -128, "900 K": -161}, "with_a_coefficient_of_at_least_100_microvolt_per_K": {"highest_power_factor_over_relaxation_time_1e10_W_per_m_K2_s": {"300 K": 7.1}, "doping_at_that_power_factor_per_cm3": {"300 K": 3e+20}, "seebeck_coefficient_at_that_power_factor_microvolt_per_K": {"300 K": -101}}, "gap_of_these_bands_eV": 4.03}, "structure": {"cell": {"a": 7, "b": 3.85, "c": 9.408, "beta": 104.71}, "sites": [["Ag", "2e", 0.2066, 0.25, 0.0036], ["Ba", "2e", 0.4658, 0.25, 0.6853], ["La", "2e", 0.0314, 0.25, 0.3339], ["O", "2e", 0.151, 0.25, 0.7802], ["O", "2e", 0.299, 0.25, 0.2274], ["O", "2e", 0.799, 0.25, 0.5005]], "relaxed_in": "r²SCAN", "starting_structure": "a calculated one from the Alexandria database"}, "ground_state": {"method": "r²SCAN", "program": "dft", "energy_above_hull_meV_per_atom": 47, "magnetic_order": "none"}, "notes_on_the_results": {"notes": ["The bands are r²SCAN's, corrected by a fit to HSE06's own levels at 50 k-points. Near the edges the fit misses a point that is left out of it by about 8 meV, on average.", "The bands have a gap of 4.03 eV, against a gap of 3.11 eV in r²SCAN with spin–orbit coupling. HSE06 places f bands only roughly, so these results would be unreliable if the narrow f bands of La lay near a band edge, which this calculation doesn't tell.", "Within 0.3 eV of their bottom, the conduction bands have minima at Γ (one valley) and at a point near k = (0.5, 0.44, −0.5) (2 valleys, 0.15 eV higher). Here k is in the reciprocal axes of the conventional cell. Valleys with a barrier of under 15 meV between them count as one. Where two bands cross, the interpolation can make the crossing look like a valley.", "The sums count the calculated bands' states within 1.2 eV of the band edges, with BoltzTraP2's limit on the Fermi function's argument (fd._FD_XMAX) set to 60. For the second set, our script finds the mean squared velocity at each energy in bins of 0.005 meV, on up to eight randomly shifted k-meshes.", "BoltzTraP2 interpolated the bands from 2,458 k-points that symmetry leaves distinct, and misses further points near the edges by about 1 meV. The crystal's lattice planes lie up to 9.1 Å apart, so each k-point near a band edge was put on a line of 16 across the zone, at right angles to those planes. As a check, the sums were repeated with lines of half as many, and with a Fourier series that is smoother from one line to the next, each time with other random shifts. That changes the given tables of Seebeck coefficients and conductivities by 4% or less, with a coefficient's size taken as at least 86 μV/K and at most 500.", "The highest power factor is sought among the dopings of 10¹⁷ to 10²¹ per cm³ that give the coefficient the carriers' own sign, and leave the Fermi level within 0.5 eV of the gap. At 300 K its coefficient is under 100 μV/K in size, so the carriers' own conduction of heat would leave a poor thermoelectric."]}, "run_times": {"this_property": ["r²SCAN+SOC single point with band energies, 7 runs (12 atoms, 36 k-points): from 7 s (bands at 8 k-points) to 75 s (bands at 70 k-points) on 16 vCPUs, summing to 3.9 min.", "Gaussian-process model of a hybrid's correction to the bands, 4 runs: 1 to 3 s each on 4 vCPUs (AMD EPYC), summing to 9 s.", "HSE06+SOC single point with band energies, 3 runs (12 atoms, 18 k-points, light settings): from 98 s (bands at 12 k-points) to 2.5 min (bands at 18 k-points) on 16 vCPUs (Intel Xeon), summing to 6.1 min.", "r²SCAN+SOC single point with band energies, 17 runs (12 atoms, 36 k-points, bands at 126 k-points): 44 s to 5.2 min each on 16 vCPUs (Intel Xeon), summing to 22 min.", "BoltzTraP2, band interpolation and Boltzmann transport, 3 runs (12 atoms, 16 bands): from 27 s (1,234 irreducible k-points) to 56 s (2,458 irreducible k-points) on 4 vCPUs (AMD EPYC), summing to 2.1 min.", "BoltzTraP2, band interpolation and search for valleys (12 atoms, 16 bands, 322 irreducible k-points): 5 s on 4 vCPUs (AMD EPYC).", "Together these used 8.7 vCPU-hours."]}}